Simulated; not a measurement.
{"property": "how strain changes a hop's barrier", "host": "zinc-blende GaAs", "formula": "GaAs", "defect": "an interstitial Br", "symbol": "Br_i", "method": "Plane-wave PAW DFT, in a supercell of 256 sites with one k-point away from Γ, Gaussian smearing of 0.01 eV and no symmetry, at 0 K and without vibrations, dispersion or spin–orbit coupling. The starts are the lowest form and the highest saddle of the lowest path for long-range travel that a search with elastic bands had found in r²SCAN, without strain and with an older build. r²SCAN relaxed the atoms to 0.005 eV/Å without strain, and to 0.01 at each strain of the series. The saddle, to twice those forces, came from a minimum-mode search that tested its curvature and order once but not its ends, and was mostly followed by relaxations across that mode and our own Newton steps along it. HSE06 and PBEsol each moved the atoms again, without strain. Each method has its own lattice and elastic constants, and its cutoff's middle is 450 eV in r²SCAN, 390 eV in HSE06 and 390 eV in PBEsol. Each relaxed cell was searched for lower electronic states. A strained one starts from the unstrained structure and magnetic order, so another form may come lower under strain. Dipoles come from the stress less the perfect supercell's, averaged over the defect's own symmetry. Charged formation energies have Kumagai and Oba's correction, with r²SCAN's static permittivity and its slope in the strain. Their dipoles take the band edge's own slope, in place of the program's estimated offset. A barrier is a plain difference of energies.", "known_error": "This kind missed its check against measurements. The main methods missed five measured migration volumes, all small, by 93% of their mean size on average. Only one was in a host with a gap, germanium, where r²SCAN has the right sign but over twice the size. No saddle's anisotropy was checked. A migration volume can depend on the supercell's size, mostly in oxides and Ge. In r²SCAN a larger supercell changed 13 of 77 migration volumes by over 10% and 0.5 Å³, with a median of 19% among those. Ten of them were among the 32 in oxides, and two among the five in Ge.", "definitions": "Strain and stress are positive in tension. The conventional cell's a lies along x and its b in the plane of x and y, and tensors are listed as xx, yy, zz, yz, xz and xy. The elastic dipole is minus the formation energy's slope in the strain, with the atoms' chemical potentials fixed. The relaxation volume is that energy's slope in the pressure, where 1 Å³ is 6.24 meV/GPa. It's the crystal's change of volume at a fixed number of sites. An atom's listed neighbours are only its nearest, and may leave out bonds that are over about a tenth longer. A charged defect's values depend on where its electrons go, and have the Fermi level tied to the valence band's top unless they name the conduction band. Where a strain splits either edge, dipoles and slopes take its mean. The barrier is the saddle's energy over the lowest form's, which needn't lie beside it, and leaves out the defect's formation. The migration dipole is the saddle's less the mean over the lowest form's orientations, and a positive migration volume means that pressure raises the barrier. Under biaxial strain the crystal is a film on the named plane with a free face, and under uniaxial stress a bar along the named direction with free sides, both by linear elasticity. Slopes are for the printed orientation under each equivalent plane or direction. The series takes at each sign the one that lowers the energy most, as if the defect could turn, and does so for the form and the saddle separately, so it gives the easiest copy of this hop, which needn't be enough for long-range travel. The barrier's slopes hold only while a strain splits the lowest form's orientations by less than kT.", "notes": ["This charge needn't be the stable one at a given Fermi level."], "host_crystal": {"space_group": "F-43m", "a_b_c_Å": {"r²SCAN": [5.668, 5.668, 5.668], "HSE06": [5.684, 5.684, 5.684], "PBEsol": [5.659, 5.659, 5.659]}, "volume_per_atom_Å3": {"r²SCAN": 22.76, "HSE06": 22.95, "PBEsol": 22.66}, "bulk_modulus_GPa": {"r²SCAN": 72, "HSE06": 72, "PBEsol": 69}, "elastic_constants_in_r²SCAN_GPa": {"C11": 117, "C12": 50, "C44": 60}, "band_gap_eV": {"r²SCAN": 0.96, "HSE06": 1.28, "PBEsol": 0.43}, "gap_under_pressure_meV_per_GPa": {"r²SCAN": 110.7, "HSE06": 117.0, "PBEsol": 107.0}}, "lowest_form": {"charge": 1, "net_spin_μB": 0, "structure_in_r²SCAN": {"point_group_within_0.04_Å": "m", "in_words": "One Br lies between the sites, with 1 As at 2.36 Å and 1 Ga at 2.40 Å. One As has 1 Br at 2.36 Å and 3 Ga at 2.42 to 2.52 Å, and lies 1.00 Å from a site of As, which in the perfect crystal has 4 neighbours at a mean 2.45 Å. The host's other largest moves are Ga by 0.91 Å, As by 0.35 Å, Ga by 0.34 Å and Ga by 0.34 Å.", "nearest_atoms_Å": ["As 0.82 -0.82 0.21", "Br -0.82 0.82 -0.21", "Ga -1.72 1.72 -2.25", "Ga 1.76 -1.76 -1.82", "Ga 1.89 1.16 1.35", "Ga -1.16 -1.89 1.35", "As -2.87 2.87 -0.35"]}, "Bader_charges_and_volumes_in_r²SCAN": "Br -0.45 e and 26.5 Å³; As -0.33 e and 25.1 Å³; the perfect host's As -0.77 e and 28.9 Å³; the perfect host's Ga +0.77 e and 16.6 Å³", "elastic_dipole_eV": {"r²SCAN": [13.8, 13.8, 15.6, -6.3, 6.3, -6.1], "HSE06": [13.3, 13.3, 15.0, -6.1, 6.1, -5.8], "PBEsol": [12.2, 12.2, 14.2, -5.5, 5.5, -4.9]}, "relaxation_volume_Å3": {"r²SCAN": 31.8, "HSE06": 30.8, "PBEsol": 29.8}, "relaxation_volume_with_the_Fermi_level_at_the_conduction_band_Å3": {"r²SCAN": 49.5, "HSE06": 49.6, "PBEsol": 46.9}}, "saddle": {"charge": 1, "net_spin_μB": 0, "structure_in_r²SCAN": {"point_group_within_0.04_Å": "m", "in_words": "One Br lies between the sites, with 1 As at 2.32 Å and 2 Ga at 2.57 Å. One As has 1 Br at 2.32 Å and 2 Ga at 2.37 to 2.38 Å, and lies 1.02 Å from a site of As, which in the perfect crystal has 4 neighbours at a mean 2.45 Å. The host's other largest moves are Ga by 0.67 Å, Ga by 0.67 Å, Ga by 0.39 Å and Ga by 0.38 Å.", "nearest_atoms_Å": ["As -1.16 0.04 -0.04", "Br 1.16 -0.04 0.04", "Ga -1.82 1.65 -1.65", "Ga -1.84 -1.57 1.57", "Ga 1.71 -1.74 -1.81", "Ga 1.71 1.81 1.74"]}, "Bader_charges_and_volumes_in_r²SCAN": "Br -0.47 e and 26.6 Å³; As -0.38 e and 27.7 Å³", "elastic_dipole_eV": {"r²SCAN": [21.7, 14.0, 14.0, 0.3, 0.2, -0.2], "HSE06": [21.0, 13.6, 13.6, 0.2, 0.2, -0.2], "PBEsol": [19.6, 12.8, 12.8, -0.4, 0.3, -0.3]}, "relaxation_volume_Å3": {"r²SCAN": 36.6, "HSE06": 35.8, "PBEsol": 34.8}, "relaxation_volume_with_the_Fermi_level_at_the_conduction_band_Å3": {"r²SCAN": 54.3, "HSE06": 54.5, "PBEsol": 52.0}}, "hop": {"largest_moves_between_its_ends": "As by (0.0, -1.1, -1.1) Å and Br by (0.0, 1.0, 1.0) Å", "barrier_eV": {"r²SCAN": 1.09, "HSE06": 1.1, "PBEsol": 1.14}, "migration_dipole_eV": {"r²SCAN": [7.3, -0.4, -0.4, 0.3, 0.2, -0.2], "HSE06": [7.1, -0.2, -0.2, 0.2, 0.2, -0.2], "PBEsol": [6.7, -0.1, -0.1, -0.4, 0.3, -0.3]}, "migration_volume_Å3": {"r²SCAN": 4.8, "HSE06": 5.0, "PBEsol": 5.0}, "slopes_of_the_barrier": {"meV_per_%_of_biaxial_strain": {"(0 0 1), (0 1 0)": {"r²SCAN": -73, "HSE06": -71, "PBEsol": -67}, "(1 0 0)": {"r²SCAN": 71, "HSE06": 65, "PBEsol": 63}}, "meV_per_%_of_strain_under_uniaxial_stress": {"[1 1 0], [1 0 -1]": {"r²SCAN": -34, "HSE06": -33, "PBEsol": -29}, "[1 -1 0], [1 0 1]": {"r²SCAN": -37, "HSE06": -36, "PBEsol": -36}, "[0 1 1]": {"r²SCAN": 32, "HSE06": 29, "PBEsol": 35}, "[0 1 -1]": {"r²SCAN": 37, "HSE06": 34, "PBEsol": 26}}}, "classical_rates_with_an_assumed_prefactor_of_1e13_per_s": {"at_400_°C": {"log10_of_hops_per_s": {"r²SCAN": 4.8, "HSE06": 4.7, "PBEsol": 4.5}, "factor_at_1_GPa_of_pressure": {"r²SCAN": 0.6, "HSE06": 0.59, "PBEsol": 0.58}, "range_of_the_methods_in_decades": 0.3}}}, "agreement_of_the_methods": "Each of the defect's volumes and slopes has 3 methods. Of the 11 that aren't close to zero, they agree on every sign, and their range is a median 6% of the largest size.", "series_in_r²SCAN": {"hydrostatic_pressure": {"volume_change_%": [-1.5, 0.0, 1.5], "pressure_GPa": [1.13, 0.0, -1.05], "lowest_form": {"mean_distance_from_Br_to_its_1_nearest_As_Å": [2.357, 2.362, 2.366]}, "saddle": {"mean_distance_from_Br_to_its_1_nearest_As_Å": [2.317, 2.322, 2.326]}, "barrier_eV": [1.127, 1.094, 1.062]}, "biaxial_strain_on_(0 0 1)_unless_another_is_named": {"strain_%": [-2.0, -1.0, 0.0, 1.0, 2.0], "stress_GPa": [-2.68, -1.29, 0.0, 1.2, 2.31], "volume_change_per_unit_strain": 1.15, "lowest_form": {"plane": ["(0 0 1)", "(0 0 1)", null, "(0 1 0)", "(0 1 0)"], "mean_distance_from_Br_to_its_1_nearest_As_Å": [2.362, 2.361, 2.362, 2.367, 2.372]}, "saddle": {"plane": ["(1 0 0)", "(1 0 0)", null, "(0 0 1)", "(0 0 1)"], "mean_distance_from_Br_to_its_1_nearest_As_Å": [2.31, 2.315, 2.322, 2.324, 2.327]}, "barrier_eV": [0.975, 1.041, 1.094, 1.034, 0.975]}, "uniaxial_stress_along_[1 1 0]_unless_another_is_named": {"strain_%": [-1.0, 0.0, 1.0], "stress_GPa": [-1.26, 0.0, 1.19], "volume_change_per_unit_strain": 0.56, "lowest_form": {"direction": ["[1 1 0]", null, "[0 1 -1]"], "mean_distance_from_Br_to_its_1_nearest_As_Å": [2.362, 2.362, 2.363]}, "saddle": {"direction": ["[0 1 -1]", null, "[1 -1 0]"], "mean_distance_from_Br_to_its_1_nearest_As_Å": [2.319, 2.322, 2.326]}, "barrier_eV": [1.13, 1.094, 1.124]}}, "run_times": ["r²SCAN relaxation and search for lower states of the perfect supercell, in the DFT code (256 atoms): 281 s on 32 vCPUs (AMD EPYC).", "r²SCAN relaxation and search for lower states, in the DFT code (257 atoms): 646 s on 32 vCPUs (AMD EPYC 9755).", "r²SCAN relaxations and searches for lower states under strain of the perfect supercell, in the DFT code, 7 runs (256 atoms): 476 to 864 s each on 32 vCPUs (AMD EPYC).", "r²SCAN relaxations and searches for lower states under strain, in the DFT code (257 atoms): 3,827 s on 32 vCPUs (AMD EPYC 9755).", "r²SCAN saddle search and search for lower states, in the DFT code (257 atoms): 3,375 s on 32 vCPUs (AMD EPYC 9755).", "r²SCAN saddle searches and searches for lower states under strain, in the DFT code (257 atoms): 6,407 s on 32 vCPUs (AMD EPYC 9755).", "HSE06 relaxation and search for lower states of the perfect supercell, in the DFT code (256 atoms): 90 s on one H200.", "HSE06 relaxation and search for lower states, in the DFT code (257 atoms): 96 s on one H100.", "HSE06 saddle search and search for lower states, in the DFT code (257 atoms): 96 s on one H100.", "PBEsol relaxation and search for lower states of the perfect supercell, in the DFT code (256 atoms): 171 s on 32 vCPUs (AMD EPYC).", "PBEsol relaxation and search for lower states, in the DFT code (257 atoms): 343 s on 32 vCPUs (AMD EPYC 9755).", "PBEsol saddle search and search for lower states, in the DFT code (257 atoms): 374 s on 32 vCPUs (AMD EPYC 9755)."]}